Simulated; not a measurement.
{"formula": "Sc2O2Se", "space_group": "Fddd", "property": "electric field gradients and quadrupole couplings", "method": {"name": "r²SCAN", "program": "dft", "known_error": "In our tests on 74 crystals, 83 quadrupole couplings of various elements lay typically 10% from the measured ones, and within 25% four times in five, though small ones can be far off."}, "notes": ["The gradients are for atoms at rest. Vzz is the tensor's principal value of largest size. A coupling is the size of eQVzz/h, for the isotope's tabulated quadrupole moment Q (Stone, IAEA, INDC(NDS)-0833, 2021).", "The remaining notes are on the crystal's structure and ground state.", "The gap in r²SCAN is typically 20 to 30% too narrow, by our tests."], "caution": "The crystal's structure or ground state is in some doubt; see the notes after the results.", "structure": {"origin_choice": 2, "cell": {"a": 6.803, "b": 9.052, "c": 9.418}, "sites": [["Sc", "16f", 0.125, 0.4361, 0.125], ["O", "16g", 0.125, 0.125, 0.49], ["Se", "8a", 0.125, 0.125, 0.125]], "relaxed_in": "r²SCAN", "starting_structure": "a calculated one from the Alexandria database"}, "values": {"sites": {"Sc": {"Vzz_1e21_V_per_m2": 6.31, "asymmetry": 0.73, "Vzz_axis": "at 79° to its shortest bond (to O)", "isotope": "45Sc", "quadrupole_coupling_size_MHz": 33.6, "highest_NQR_line_MHz": 6.78}, "O": {"Vzz_1e21_V_per_m2": 1.44, "asymmetry": 0.34, "isotope": "17O", "quadrupole_coupling_size_MHz": 0.893, "highest_NQR_line_MHz": 0.262}, "Se": {"Vzz_1e21_V_per_m2": 7.71, "asymmetry": 0.4}}}, "ground_state": {"method": "r²SCAN", "program": "dft", "energy_above_hull_meV_per_atom": 45, "magnetic_order": "none"}, "notes_on_the_results": {"notes": ["The remaining notes are on the crystal's structure and ground state.", "Another structure of this formula, one built by analogy with a form of Sc₂O₂S, in space group P6_3/mmc, lies 45 meV per atom below the crystal."]}, "run_times": {"this_property": ["r²SCAN single point with electric field gradients (10 atoms, 256 k-points): 11 s on 4 vCPUs (AMD EPYC)."]}}